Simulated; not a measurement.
{"property": "adsorption energy", "adsorbate": "HNEtMe", "adsorbate_name": "ethylmethylamine", "adsorbate_formula": "C3H9N", "surface": "bare monoclinic HfO₂(-111)", "series": ["Adsorption of the secondary amines on bare monoclinic HfO₂(-111), changing the alkyl groups", "Adsorption of HNEtMe on bare oxides, changing the oxide", "Adsorption of HNEtMe on monoclinic HfO₂(-111), changing how the surface is ended"], "definition": "The energy of the slab with one adsorbate, less those of the relaxed clean slab and the free adsorbate, so that a negative one means binding. It has no zero-point, thermal or spin–orbit term.", "method": "Plane-wave PAW DFT, with a dipole correction and Gaussian smearing of 0.01 eV, extrapolated to none. r²SCAN+rVV10 relaxed the slabs at a cutoff of 570 eV with the Γ point. rev-vdW-DF2, RPBE-D3, HSE06-D3 and ωB97M-V are self-consistent single points on those structures, at 510 eV (570 for ωB97M-V). D3 is the dftd3 library's, with zero damping for RPBE and Becke–Johnson damping for HSE06. The free adsorbate is in a box, at Γ, relaxed from a conformer that the learned potential OrbMol chose. The DFT code's cutoffs are the middle of a smooth edge, and its single points have its search for lower electronic states. The slab's runs have no spin, and that with the adsorbate was tested for a magnetic state.", "slab": "The slab was cut from the bulk crystal, with 3 trilayers, of which the lowest is held. Its back is bare and relaxed. Its cell has 72 O and 36 Hf, and one adsorbate on one side, which is 0.76 per nm².", "search": "The learned potential PET-MAD with D3 and another learned potential proposed poses from 240 starts and 48 further moves. DFT took a few steps in 10 trials, and went on to relax 4. The search was for the whole molecule, and didn't look for its reactions, whose products may lie much lower. Starts were put in contact, so a barrier may lie between the gas and a structure here.", "known_errors": "Against 25 measured energies of small molecules on bare MgO, TiO₂ and ZnO, r²SCAN+rVV10 passed our check. It missed them by 0.12 eV on average (20% of their mean), always binding too strongly, and changes between like cases by 0.08 eV (23%). The other methods' errors in the energies were 9% in rev-vdW-DF2, 17% in RPBE-D3, 24% in HSE06-D3 and 19% in ωB97M-V. In 76 adsorptions of molecules on silicon and, less often, its oxide and nitride, mostly weak ones, the mean differences from our values corrected to CCSD(T) were 8% (0.05 eV) for r²SCAN+rVV10, 10% for rev-vdW-DF2, 12% for ωB97M-V, 15% for RPBE-D3 and 17% for HSE06-D3. In 70 random cases, two searches that were at least as thorough as this one differed by over 0.05 eV in five (by up to 1.2 eV, or about 50%), and in a sixth only one of them found a minimum with the molecule whole. So a lower structure is missed in a few per cent or more. In 25 cases, 1.3 to 2 times the area moved the energy by 0.02 eV on average (1%), and 0.19 at most. In 27 cases on nine crystalline faces, a slab half as thick again moved it by 0.01 eV on average (1%) and 0.08 at most, but on rutile TiO₂(110) the thickness moved it by up to 0.3 eV (12%).", "adsorption_energy_eV": {"r²SCAN+rVV10": -1.69, "rev-vdW-DF2": -1.48, "RPBE-D3": -1.48, "HSE06-D3": -1.69, "ωB97M-V": -1.77}, "agreement": "The 5 functionals agree on the sign. They span 0.29 eV, or 17% of r²SCAN+rVV10's value.", "log10_of_the_desorption_rate_per_s": {"about": "Only an estimate, which takes the binding energy for the barrier. Its prefactor of 1e16 per second is assumed, and could be off by two or three powers of ten. Each 0.1 eV of error in the energy is about another, and r²SCAN+rVV10 mostly binds too strongly, so the true rate is probably higher, and may lie outside the range. A reaction may come first.", "150 °C": {"r²SCAN+rVV10": -4, "range_over_the_functionals": [-5, -2]}, "300 °C": {"r²SCAN+rVV10": 1, "range_over_the_functionals": [0, 3]}}, "in_r²SCAN+rVV10": {"geometry": {"about": "A bond here is a distance within 0.4 Å of the sum of two covalent radii, or 0.3 Å with H.", "binding": "Its N is bonded to 1 Hf of the surface.", "bonds_to_the_surface": {"adsorbate N (which had bonds to 2 C and 1 H) to surface Hf (which had bonds to 6 O)": {"ang": [2.4], "bond_index_ICOBI": [0.36]}}, "height_of_its_lowest_N_over_the_outermost_O_ang": 1.26, "its_most_changed_bonds_free_and_adsorbed_ang": {"C–N": [[1.455, 1.485], [1.452, 1.473]]}, "angles_free_and_adsorbed_deg": {"at its bonded N": [[108.9, 109.5, 112.6], [107.3, 108.9, 109.2]]}, "largest_move_in_the_slab_but_for_H_ang": {"O": 0.13}, "shortest_distance_to_its_periodic_images_ang": 6.93}, "parts_of_the_energy_eV": {"straining_the_slab": 0.22, "straining_the_adsorbate": 0.07, "joining_the_two_in_those_shapes": -1.98}, "rVV10's_term_within_the_whole_eV": -0.41, "bader_charges_e": {"net_on_the_adsorbate's_atoms": 0.07, "at_its_closest_bonds_before_and_after": {"adsorbate N (which had bonds to 2 C and 1 H)": [-1.03, -1.11], "surface Hf (which had bonds to 6 O)": [2.69, 2.71]}}, "dipole_of_the_free_adsorbate_debye": 0.9, "shift_of_the_vacuum_level_on_adsorption_eV": -0.7, "structure": {"about": "In Å, from the slab's nearest atom, with z along the outward normal.", "cell_ang": [[11.87, 0.0, 0.0], [-4.945, 11.033, 0.0], [0.0, 0.0, 30.0]], "adsorbate": ["C -1.16 -1.39 2.58", "C 0.12 -2.16 2.80", "N 1.19 -1.85 1.82", "C 2.45 -2.47 2.26", "H -1.85 -1.61 3.40", "H -1.68 -1.69 1.67", "H -0.98 -0.32 2.57", "H 0.51 -1.96 3.81", "H -0.07 -3.24 2.74", "H 1.33 -0.84 1.79", "H 2.40 -3.55 2.14", "H 3.27 -2.07 1.67", "H 2.66 -2.23 3.31"], "nearest_atoms_of_the_slab": ["O 0.00 0.00 0.00", "Hf 0.61 -2.14 -0.49", "O -3.53 -2.78 0.55", "O 2.70 0.86 0.55", "O 2.62 -1.57 -0.71", "O 1.84 -3.90 -0.40", "O -0.60 -3.73 0.12", "Hf 3.75 -3.36 -0.92", "O -1.41 -1.68 -1.34", "O -3.76 -0.21 -0.36", "Hf -2.44 -3.59 -0.88", "Hf -1.86 0.34 -0.89", "O 2.08 -6.43 0.56", "O 5.61 -3.76 0.00", "Hf 3.82 0.09 -0.90", "Hf 1.21 1.80 -0.37", "O 5.67 -0.01 0.11", "O 4.99 -1.79 -1.61", "Hf 0.56 -5.57 -0.36"]}}, "orbital_levels_from_the_vacuum_eV": {"about": "A thin slab's edges differ from a thick crystal's, and may be those of either face. An empty level within 1.2 eV of the vacuum is left out.", "r²SCAN+rVV10": {"clean_slab_over_the_whole_zone": {"highest_filled": -6.84, "lowest_empty": -2.36}, "free_adsorbate": {"highest_filled": -5.27}, "clean_slab_on_the_mesh": {"highest_filled": -6.86, "lowest_empty": -2.3}, "with_the_adsorbate_on_the_mesh": {"highest_filled": -6.16, "lowest_empty": -1.61, "shares_of_those_on_the_adsorbate": [0.0, 0.01]}}, "HSE06": {"clean_slab_over_the_whole_zone": {"highest_filled": -7.52, "lowest_empty": -1.91}, "free_adsorbate": {"highest_filled": -6.05}, "with_the_adsorbate_on_the_mesh": {"highest_filled": -6.85, "lowest_empty": -1.2, "shares_of_those_on_the_adsorbate": [0.0, 0.1]}}}, "runs_below": "They are those on the slab with its adsorbate, and any that ran out of memory. The references' had like inputs, and are left out with their warnings. The first steps were stopped after six on purpose, which the DFT code can call a failure.", "run_times": ["relaxations with a learned potential, and not DFT (121 atoms): 44 s on one shared H100.", "search for poses with the learned potential PET-MAD-S 1.6.0 and D3 (121 atoms): 2,021 s on 16 vCPUs (AMD EPYC).", "r²SCAN+rVV10 first steps from several poses in the DFT code, 3 runs (121 atoms): 444 to 814 s each on 8 vCPUs (AMD EPYC, Intel Xeon).", "r²SCAN+rVV10 relaxation, 4 runs (121 atoms): 77 to 355 s each on 8 vCPUs (AMD EPYC, Intel Xeon).", "run in the DFT code that needed more memory, 3 runs: 492 to 2,145 s each on 8 vCPUs (Intel Xeon).", "r²SCAN+rVV10 single point, 2 runs (121 atoms): 225 to 771 s each on 16 vCPUs (AMD EPYC, Intel Xeon).", "rev-vdW-DF2 and RPBE single points (121 atoms): 64 s on 8 vCPUs (AMD EPYC).", "HSE06 single point (121 atoms): 1,803 s on 8 vCPUs (Intel Xeon).", "ωB97M-V single point (121 atoms): 3,002 s on 16 vCPUs (Intel Xeon)."]}